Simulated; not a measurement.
{"series": "Ions by the loss of chd from MH(chd), in the gas", "what_changes": "the central atom, M", "about": "These values are gathered from the members' own records, and the series may have further members that aren't given here. A pair of members is compared in the methods that have both. The methods disagree on it if two put it in opposite orders, each by more than any stated margin, and it's otherwise too close to tell if one is within that margin. Signs are counted likewise. A percentage is null where the mean size is within the margin. Agreement between methods doesn't show that they're right.", "quantities": [{"quantity": "the threshold at 0 K of dissociative ionisation, in eV", "methods_and_checks": ["A threshold is the least energy that an electron has to bring for the parts at rest, with no barrier or resonance calculated, and a negative one means that the step gives out energy. Single points in PySCF, in a triple-zeta basis with diffuse functions (quadruple zeta for CCSD(T)), on ωB97X-D3(BJ) structures, with a shared spin–orbit shift and, unless the value is vertical, zero-point energy. A member may never have been made. Each ion has the lowest form that any start reached. Other isomers weren't searched for, and may lie lower. The check that follows covers only the members that are marked as within it. On 16 measured thresholds of dissociative ionisation (of halomethanes, three hydrides and three carbonyls), ωB97M-V is off by a mean of 0.25 eV (2.1%), which passes the limit of 3% that was set beforehand, as do its trends."], "members": [{"member": "e⁻ + CoH(chd) → CoH⁺ + chd + 2 e⁻", "note": "CCSD(T) is unsure, since its triples move it by 0.63 eV for this value. In the reference determinant of CCSD(T), CoH(chd) is a mixture of spins (⟨S²⟩ is 2.37, against 2.00 for a pure triplet), which makes CCSD(T) and B2GP-PLYP-D3(BJ) less sure.", "ωB97M-V": 9.58, "PBE0-D3(BJ)": 9.68, "r²SCAN-D4": 10.26, "B2GP-PLYP-D3(BJ)": 9.33, "CCSD(T)": 9.9}, {"member": "e⁻ + RhH(chd) → RhH⁺ + chd + 2 e⁻", "note": "ωB97M-V is 0.51 eV from CCSD(T) for this value, so the main value is unsure. CCSD(T) is unsure, since its triples move it by 0.72 eV for this value.", "ωB97M-V": 10.22, "PBE0-D3(BJ)": 10.6, "r²SCAN-D4": 11.04, "B2GP-PLYP-D3(BJ)": 10.95, "CCSD(T)": 10.73}, {"member": "e⁻ + IrH(chd) → IrH⁺ + chd + 2 e⁻", "note": "CCSD(T) is unsure, since its triples move it by 0.70 eV for this value.", "ωB97M-V": 11.68, "PBE0-D3(BJ)": 11.92, "r²SCAN-D4": 12.08, "B2GP-PLYP-D3(BJ)": 12.18, "CCSD(T)": 11.89}], "agreement": {"margin": 0.05, "all methods": {"on_each_member's_sign": {"agree": 3, "disagree": 0}, "on_each_pair's_order": {"agree": 3, "disagree": 0}}, "PBE0-D3(BJ) against ωB97M-V": {"on_each_member's_sign": {"agree": 3, "disagree": 0}, "on_each_pair's_order": {"agree": 3, "disagree": 0}, "mean_difference": 0.24, "mean_absolute_difference_as_percent_of_the_mean_size": 2.3, "mean_absolute_difference_in_changes_between_members_as_percent_of_their_mean_size": 13.3}, "r²SCAN-D4 against ωB97M-V": {"on_each_member's_sign": {"agree": 3, "disagree": 0}, "on_each_pair's_order": {"agree": 3, "disagree": 0}, "mean_difference": 0.633, "mean_absolute_difference_as_percent_of_the_mean_size": 6.0, "mean_absolute_difference_in_changes_between_members_as_percent_of_their_mean_size": 20.0}, "B2GP-PLYP-D3(BJ) against ωB97M-V": {"on_each_member's_sign": {"agree": 3, "disagree": 0}, "on_each_pair's_order": {"agree": 3, "disagree": 0}, "mean_difference": 0.327, "mean_absolute_difference_as_percent_of_the_mean_size": 4.7, "mean_absolute_difference_in_changes_between_members_as_percent_of_their_mean_size": 46.7}, "CCSD(T) against ωB97M-V": {"on_each_member's_sign": {"agree": 3, "disagree": 0}, "on_each_pair's_order": {"agree": 3, "disagree": 0}, "mean_difference": 0.347, "mean_absolute_difference_as_percent_of_the_mean_size": 3.3, "mean_absolute_difference_in_changes_between_members_as_percent_of_their_mean_size": 14.3}}}, {"quantity": "the threshold at 0 K of dissociative attachment, with the electron on what remains, in eV", "methods_and_checks": ["A threshold is the least energy that an electron has to bring for the parts at rest, with no barrier or resonance calculated, and a negative one means that the step gives out energy. Single points in PySCF, in a triple-zeta basis with diffuse functions (quadruple zeta for CCSD(T)), on ωB97X-D3(BJ) structures, with a shared spin–orbit shift and, unless the value is vertical, zero-point energy. A member may never have been made. Each ion has the lowest form that any start reached. Other isomers weren't searched for, and may lie lower. Thresholds of attachment aren't checked against measurements."], "members": [{"member": "e⁻ + CoH(chd) → CoH⁻ + chd", "note": "The methods disagree on the spin of CoH⁻: the doublet is lower in B2GP-PLYP-D3(BJ), by up to 0.23 eV. The relaxed CoH⁻ is taken as the quartet in every method. In the reference determinant of CCSD(T), CoH(chd) is a mixture of spins (⟨S²⟩ is 2.37, against 2.00 for a pure triplet), which makes CCSD(T) and B2GP-PLYP-D3(BJ) less sure.", "ωB97M-V": 1.01, "PBE0-D3(BJ)": 1.08, "r²SCAN-D4": 1.32, "B2GP-PLYP-D3(BJ)": 1.13, "CCSD(T)": 1.35}, {"member": "e⁻ + RhH(chd) → RhH⁻ + chd", "note": "In the reference determinant of CCSD(T), RhH⁻ is a mixture of spins (⟨S²⟩ is 1.13, against 0.75 for a pure doublet), which makes CCSD(T) and B2GP-PLYP-D3(BJ) less sure.", "ωB97M-V": 1.18, "PBE0-D3(BJ)": 1.27, "r²SCAN-D4": 1.43, "B2GP-PLYP-D3(BJ)": 1.86, "CCSD(T)": 1.4}, {"member": "e⁻ + IrH(chd) → IrH⁻ + chd", "note": "In the reference determinant of B2GP-PLYP-D3(BJ), IrH⁻ is a mixture of spins (⟨S²⟩ is 1.06, against 0.75 for a pure doublet), which makes B2GP-PLYP-D3(BJ) less sure.", "ωB97M-V": 1.73, "PBE0-D3(BJ)": 1.91, "r²SCAN-D4": 1.95, "B2GP-PLYP-D3(BJ)": 2.18, "CCSD(T)": 1.74}], "agreement": {"margin": 0.05, "all methods": {"on_each_member's_sign": {"agree": 3, "disagree": 0}, "on_each_pair's_order": {"agree": 2, "disagree": 0, "too_close_to_tell": 1}}, "PBE0-D3(BJ) against ωB97M-V": {"on_each_member's_sign": {"agree": 3, "disagree": 0}, "on_each_pair's_order": {"agree": 3, "disagree": 0}, "mean_difference": 0.113, "mean_absolute_difference_as_percent_of_the_mean_size": 8.7, "mean_absolute_difference_in_changes_between_members_as_percent_of_their_mean_size": 15.3}, "r²SCAN-D4 against ωB97M-V": {"on_each_member's_sign": {"agree": 3, "disagree": 0}, "on_each_pair's_order": {"agree": 3, "disagree": 0}, "mean_difference": 0.26, "mean_absolute_difference_as_percent_of_the_mean_size": 19.9, "mean_absolute_difference_in_changes_between_members_as_percent_of_their_mean_size": 12.5}, "B2GP-PLYP-D3(BJ) against ωB97M-V": {"on_each_member's_sign": {"agree": 3, "disagree": 0}, "on_each_pair's_order": {"agree": 3, "disagree": 0}, "mean_difference": 0.417, "mean_absolute_difference_as_percent_of_the_mean_size": 31.9, "mean_absolute_difference_in_changes_between_members_as_percent_of_their_mean_size": 77.8}, "CCSD(T) against ωB97M-V": {"on_each_member's_sign": {"agree": 3, "disagree": 0}, "on_each_pair's_order": {"agree": 2, "disagree": 0, "too_close_to_tell": 1}, "mean_difference": 0.19, "mean_absolute_difference_as_percent_of_the_mean_size": 14.5, "mean_absolute_difference_in_changes_between_members_as_percent_of_their_mean_size": 45.8}}}]}